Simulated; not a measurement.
{"formula": "V6GaSi", "space_group": "Amm2", "property": "plasma frequency and Fermi velocity", "method": {"name": "r²SCAN", "program": "The DFT code and BoltzTraP2 26.3.1", "known_error": "In our tests on 28 metals, its plasma frequencies missed the measured ones by 13% in the median and were mostly too high, most of all in the magnets Fe and FeSn, at 1.7 and 2.6 times the measured."}, "notes": ["BoltzTraP2 interpolated the bands from 1456 irreducible k-points. The sums over the Fermi surface are at 300 K, without spin–orbit coupling. The plasma frequency is Drude's, unscreened. All electrons are taken to have one mean free path λ, which isn't calculated. Correlations that make electrons heavier are left out.", "These are the figures of the magnetic order that is given, and can change much with that order."], "caution": "The crystal's structure or ground state is in some doubt; see the notes after the results.", "values": {"plasma_frequency_eV": 2.17, "rms_fermi_velocity_1e5_m_per_s": 2.24, "resistivity_times_mean_free_path_1e-16_ohm_m2": 24.9, "lowest_plasma_frequency_eV": 1.59, "highest_plasma_frequency_eV": 2.81, "resistivity_times_mean_free_path_along_best_axis_1e-16_ohm_m2": 15.5, "resistivity_times_mean_free_path_along_worst_axis_1e-16_ohm_m2": 41.2}, "structure": {"cell": {"a": 4.273, "b": 5.655, "c": 8.76}, "sites": [["V", "2a", 0, 0, 0], ["V", "2b", 0.5, 0, 0.2649], ["V", "4d", 0, 0.2422, 0.7405], ["V", "4e", 0.5, 0.2474, 0.5272], ["Ga", "2a", 0, 0, 0.478], ["Si", "2b", 0.5, 0, 0.7889]], "relaxed_in": "r²SCAN", "starting_structure": "a calculated one from the Alexandria database"}, "ground_state": {"method": "r²SCAN", "program": "dft", "energy_above_hull_meV_per_atom": 49, "magnetic_order": "antiferromagnetic"}, "notes_on_the_results": {"notes": ["The plasma frequency is 2.81 eV along a, 1.91 along b and 1.59 along c, with a root mean square of 2.17. On their own k-mesh, these sums have 0.47 states per eV and atom at the Fermi level.", "The resistivity times λ is 15.5 × 10⁻¹⁶ Ω m² along a, 31.8 along b and 41.2 along c, with a harmonic mean of 24.9.", "The remaining notes are on the crystal's structure and ground state.", "Another structure of this formula, one from the Materials Project in space group Pm-3, lies 22 meV per atom below the crystal.", "DFT often gives a metal weak moments that the real one lacks, so this one's may not be real."]}, "run_times": {"this_property": ["r²SCAN single point with band energies, 6 runs (8 atoms, 768 k-points, spin-polarised): from 29 s (bands at 728 k-points) to 54 s (bands at 320 k-points) on 16 vCPUs (AMD EPYC), summing to 3.9 min.", "BoltzTraP2, band interpolation and Boltzmann transport, 3 runs (8 atoms, 12 bands): from 6 s (200 irreducible k-points) to 13 s (1,456 irreducible k-points) on 4 vCPUs (Intel Xeon), summing to 27 s.", "Together these used 65 vCPU-minutes."]}}